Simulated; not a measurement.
{"formula": "VGeSi", "space_group": "P3_212", "property": "orbital make-up of the electronic states", "method": {"name": "r²SCAN, with Löwdin's projections of the states", "program": "our DFT code", "known_error": "In our tests on 61 crystals, our DFT code and VASP agreed within 0.05 eV on a centre and 1 point on a share nine times in ten, but another choice of orbitals often changes a share by 10 to 60% of itself, and typically moves a centre by 0.1 eV, or by 0.3 for an early metal's d and 0.7 for a metal's p."}, "notes": ["Our DFT code projects the states on free atoms' orbitals, made orthogonal by Löwdin's method, and our own script averages over energy, so counts and shares are approximate.", "A shell's centre is the mean energy of the middle 80% of its filled states, over all its element's atoms, and its marks are the means around their 10% and 90% points. Its count includes its share of the bonds, so a formally empty shell has one too.", "Energies are from the Fermi level, and states are counted down to −17 eV. A shell may have gaps between its marks, so its centre is a mean and needn't be a level. Weight in a distant band can pull a mark far out, and the centre too.", "Densities of states are of both spins, and are converged to about 5%, except beside narrow peaks and in dips. Those at the Fermi level are averaged over about 0.1 eV, so beside a steep edge they take in its tail.", "The rest of the states lies in shells that aren't named, such as most elements' outer s, or in no orbital, as between the atoms. Most metals' empty p shells aren't projected on, so their neighbours' counts and shares take in part of that weight."], "caution": "The crystal's structure or ground state is in some doubt; see the notes after the results.", "structure": {"cell": {"a": 4.653, "c": 6.457}, "sites": [["V", "3a", 0.1642, 0.8358, "2/3"], ["Ge", "3a", 0.5021, 0.4979, "2/3"], ["Si", "3a", 0.8312, 0.1688, "2/3"]], "relaxed_in": "r²SCAN", "starting_structure": "a calculated one from the Alexandria database"}, "values": {"filled_shells": {"V 3d": {"electrons_per_atom": 4.2, "centre_eV": -1.97, "lower_mark_eV": -5.5, "upper_mark_eV": -0.4}, "Ge 4s": {"electrons_per_atom": 1.3, "centre_eV": -9.13, "lower_mark_eV": -12.9, "upper_mark_eV": -3.4}, "Ge 4p": {"electrons_per_atom": 2.8, "centre_eV": -4.68, "lower_mark_eV": -10.1, "upper_mark_eV": -1.6}, "Si 3p": {"electrons_per_atom": 2.7, "centre_eV": -4.59, "lower_mark_eV": -10.5, "upper_mark_eV": -1.6}}, "states_at_the_fermi_level_per_eV_per_atom": 0.44, "mean_states_per_eV_per_atom_in_ranges_from_the_fermi_level": {"−1.5 to 0 eV": 0.47, "−0.3 to 0 eV": 0.46, "0 to 0.3 eV": 0.48, "0 to 1.5 eV": 0.45}, "shares_at_the_fermi_level_percent": {"V 3d": 84, "Ge 4p": 5, "Si 3p": 5, "Ge 4s": 1, "the rest": 4}, "states_at_the_fermi_level_per_eV_per_atom_of_its_element": {"V 3d": 1.12, "Ge 4s": 0.012, "Ge 4p": 0.071, "Si 3p": 0.071}}, "ground_state": {"method": "r²SCAN", "program": "our DFT code", "energy_above_hull_meV_per_atom": 109, "magnetic_order": "ferromagnetic", "kind_of_order_is_decided_in_this_method": false}, "notes_on_the_results": {"notes": ["Within 1.5 eV of the Fermi level the density of states, per eV and atom and averaged over about 0.1 eV, is highest (0.94) at +1.35 eV. Within 1.5 eV of the Fermi level it is lowest (0.15) at +0.95 eV.", "The remaining notes are on the crystal's structure and ground state.", "The magnetic order is undecided, since the lowest states are too close to rank with confidence. DFT often gives a metal weak moments that the real one lacks, so this one's may not be real."]}, "run_times": {"this_property": ["Our DFT code, r²SCAN single point with density of states (9 atoms, 486 k-points, 2,560-point k-mesh for the density of states, spin-polarised): 87 s on 16 vCPUs (Intel Xeon)."]}}